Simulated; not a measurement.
{"formula": "Fe4Rh", "space_group": "R-3m", "property": "electric field gradients and quadrupole couplings", "method": {"name": "r²SCAN", "program": "dft", "known_error": "In our tests on 74 crystals, none a known magnet or with a U, 83 quadrupole couplings lay typically 10% from the measured ones, but small ones can be far off, and in four salts with nearly degenerate d orbitals Fe's Mössbauer splittings were mostly 1.6 to 3 times too large."}, "notes": ["The gradients are for atoms at rest. Vzz is the tensor's principal value of largest size. A site's number counts its element's sites in the structure's order.", "The gradients are those of the magnetic state, whose order, uneven filling of the orbitals or slight distortion can give a site a gradient or an asymmetry that the structure's symmetry forbids. Where it makes a site's atoms differ, the largest is given.", "The remaining notes are on the crystal's structure and ground state.", "Another structure of this formula, one from Alexandria in space group I4/m, lies 6 meV per atom below the crystal.", "r²SCAN puts the magnetic metals Cr, Fe and Co too low in energy beside many of their compounds, so one that has been made can seem unstable, most of all where that element is among its competing phases.", "r²SCAN can give a metal moments that are too large, or that the real one lacks, and can choose the wrong order."], "caution": "Some of these results are doubtful; see the notes after them.", "values": {"sites": {"Fe1": {"Vzz_1e21_V_per_m2": 1.23, "asymmetry": 0.0, "Vzz_axis": "along c (along its bonds to Fe and Rh)"}, "Fe2": {"Vzz_1e21_V_per_m2": 0.01}, "Rh": {"Vzz_1e21_V_per_m2": 0.19, "asymmetry": 0.0}}}, "structure": {"cell": {"a": 4.113, "c": 12.735}, "sites": [["Fe", "6c", 0, 0, 0.1991], ["Fe", "6c", 0, 0, 0.4027], ["Rh", "3a", 0, 0, 0]], "relaxed_in": "r²SCAN", "starting_structure": "a calculated one from the Alexandria database"}, "ground_state": {"method": "r²SCAN", "program": "dft", "energy_above_hull_meV_per_atom": 13, "magnetic_order": "ferromagnetic"}, "notes_on_the_results": {"notes": ["At Fe2, a coarser mesh of k-points changes the gradient by 161%.", "By Löwdin's projections, Fe1's d orbitals hold 6.73 electrons, and dxy + dx²−y² − (dxz + dyz)/2 − dz² is +0.08, with z along the axis of Vzz; Fe2's d orbitals hold 6.65 electrons, and dxy + dx²−y² − (dxz + dyz)/2 − dz² is −0.04, with z along the axis of Vzz. These counts move charge from anions to cations, so they compare only between sites with like neighbours, and to about 0.03 electron. A positive imbalance makes Vzz more positive, but uneven p orbitals, which aren't counted, often outweigh it.", "At Rh, a coarser mesh of k-points may change the gradient by up to a quarter, or by 0.04 × 10²¹ V/m² where it is small.", "At Fe2 the asymmetry comes out as 0.00, with Vzz along c (towards a neighbouring Fe). Only Vzz is given as a value, and it shows only that the gradient is near zero, since in a metal so small a one may be mostly the k-mesh's noise.", "The remaining notes are on the crystal's structure and ground state.", "The ground state leaves out spin–orbit coupling, which is strong on Rh, and can change or remove the moments, and with them the order and any gap."]}, "run_times": {"this_property": ["r²SCAN single point with electric field gradients, 2 runs (5 atoms, spin-polarised): 42 s (3,125 k-points) and 66 s (6,400 k-points) on 16 vCPUs (Intel Xeon).", "r²SCAN single point (5 atoms, 1,600 k-points, spin-polarised): 69 s on 4 vCPUs (Intel Xeon).", "Together these used 33 vCPU-minutes."]}}